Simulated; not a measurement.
{"formula": "BaCa2Zn2", "space_group": "P2_1/m", "property": "magnetic ground state among collinear orders", "method": {"name": "r²SCAN", "program": "dft", "known_error": "On metals with no moment on V to Ni or in an f shell in our tests, it told rightly whether a magnet has a net moment or is an antiferromagnet in 4 of 7, gave moments to 7 of 18 that have no magnetic order, and made weak magnets' moments several times too large. Its competing phases and elements may have used any of our builds. Put on one zero, their energies agreed within 0.13 meV per atom in nine of ten, but about one magnetic run in fifty ended in another state."}, "notes": ["The moments are spins alone, and a site's is that within a sphere whose radius is about 0.4 of its atom's shortest bond.", "A label such as Ca2 counts that element's sites, in the structure's order.", "r²SCAN can give a metal moments that are too large, or that the real one lacks, and can choose the wrong order."], "caution": "Some of these results are doubtful; see the notes after them.", "structure": {"cell": {"a": 5.494, "b": 4.654, "c": 13.292, "beta": 98.07}, "sites": [["Ba", "2e", 0.178, 0.25, 0.2449], ["Ca", "2e", 0.3656, 0.25, 0.8964], ["Ca", "2e", 0.752, 0.25, 0.5027], ["Zn", "2e", 0.3011, 0.25, 0.6536], ["Zn", "2e", 0.9074, 0.25, 0.9953]], "relaxed_in": "r²SCAN", "starting_structure": "a calculated one from the Alexandria database"}, "values": {"magnetic_order": "antiferromagnetic", "kind_of_order_is_decided_in_this_method": true, "net_moment_μB_per_formula_unit": 0.0, "site_moments_μB": {"Ba": [0.06, -0.06], "Ca2": [0.05, -0.05], "Zn1": [0.21, -0.21]}, "list_of_orders": [{"order": "the ground state's order (spins opposed in none of the Zn1–Zn1 pairs at 4.67 Å, none at 5.45 Å and all at 9.48 Å)", "energy_meV_per_magnetic_atom": -12.0}, {"order": "parallel spins", "energy_meV_per_magnetic_atom": 0}, {"order": "spins opposed in all of the Zn1–Zn1 pairs at 4.67 Å, none at 5.45 Å and half at 9.48 Å", "energy_meV_per_magnetic_atom": 7.3}, {"order": "spins opposed in all of the Zn1–Zn1 pairs at 4.67 Å, all at 5.45 Å and half at 9.48 Å", "energy_meV_per_magnetic_atom": 19.3}]}, "ground_state": {"method": "r²SCAN", "program": "dft", "energy_above_hull_meV_per_atom": 75}, "notes_on_the_results": {"notes": ["By their coarse meshes of k-points, the list's energies can be several meV off.", "Another structure of this formula, one from Alexandria in space group Cmmm, lies 51 meV per atom below the crystal.", "Spins are parallel out to 9.31 Å, and opposed in half of the Zn1–Zn1 pairs at 9.46 Å and in none at 9.48 Å. The spins form (001) layers 4.0 to 9.1 Å apart, two up and two down.", "This is the lowest state found from 11 collinear starts. The list's distances and energies, per magnetic atom, are from rougher runs with fewer k-points, on the structure relaxed from parallel spins. With the two compared states relaxed and with the full k-points, this state lies 12.4 meV per magnetic atom below parallel spins. The list leaves out the state without moments, which lies at +46. The atoms that count as magnetic here are half of the Zn."]}}